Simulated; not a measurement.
{"formula": "Sc3TaCo4", "space_group": "Pmmm", "property": "Bader charges", "method": {"name": "r²SCAN, with Bader's analysis of the density", "program": "our DFT code", "known_error": "In our tests on over 100 crystals, our DFT code's and VASP's mean charges of an element differed by 0.01 e in the median, and by about 0.3 e at most, in perchlorates, where our DFT code's match a calculation with all the electrons."}, "notes": ["Sites are numbered by element in the order of the structure's list, and are given only where an element's atoms differ by 0.05 e or more.", "A Bader charge is not an oxidation state: in a salt it's usually smaller, and in an alloy it also counts how the atoms share the space.", "Our own script averages the atoms' charges, and gives any maximum of the density on a bond between two like atoms of a non-metal or metalloid to those atoms.", "Electrons between the atoms, as in an electride, count as an atom's unless the density has a maximum there.", "The values leave out spin–orbit coupling.", "The remaining notes are on the crystal's structure and ground state.", "r²SCAN puts the magnetic metals Cr, Fe and Co too low in energy beside many of their compounds, so one that has been made can seem unstable, most of all where that element is among its competing phases.", "r²SCAN can give a metal moments that are too large, or that the real one lacks, and can choose the wrong order."], "structure": {"cell": {"a": 3.104, "b": 4.417, "c": 8.872}, "sites": [["Sc", "1a", 0, 0, 0], ["Sc", "2r", 0, 0.5, 0.2482], ["Ta", "1c", 0, 0, 0.5], ["Co", "1f", 0.5, 0.5, 0], ["Co", "1h", 0.5, 0.5, 0.5], ["Co", "2s", 0.5, 0, 0.2685]], "relaxed_in": "r²SCAN", "starting_structure": "a guess, made by putting other elements into another crystal's structure, and relaxing or resizing it with learned potentials"}, "values": {"mean_charges_e": {"Sc": 1.45, "Ta": 0.88, "Co": -1.31}, "charges_of_unlike_sites_e": {"Co1": -1.55, "Co2": -1.05, "Co3": -1.32}, "mean_basin_volumes_Å3": {"Sc": 10.6, "Ta": 15.4, "Co": 18.6}}, "ground_state": {"method": "r²SCAN", "program": "our DFT code", "energy_above_hull_meV_per_atom": 5, "magnetic_order": "ferromagnetic"}, "run_times": {"this_property": ["Our DFT code, r²SCAN single point with Bader charges (8 atoms, 704 k-points, spin-polarised): 48 s on 16 vCPUs (AMD EPYC)."]}}